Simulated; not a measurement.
{"formula": "Zn2TeO5", "space_group": "C2/c", "property": "shifts of the vibrations at Γ with pressure", "method": {"name": "harmonic modes at Γ, from force constants by perturbation theory in r²SCAN, in cells with 2% less and more volume, with the shape and atoms relaxed", "program": "The DFT code, with our own scripts for the modes and their slopes", "known_error": "In our tests on 14 insulators without moments, half of 62 measured slopes, all under 10 cm⁻¹ per GPa, were met within 0.4, and nine in ten within 1.1."}, "notes": ["A Grüneisen parameter is −d ln ν/d ln V, and a slope is that times the frequency over the bulk modulus, both at zero pressure and 0 K.", "In our tests, two codes' Grüneisen parameters differed by up to 0.15 for lines above 170 cm⁻¹, and mostly by up to 0.4 for those from 90 to 150, and none under 90 was compared. For a line near 90 cm⁻¹ that pressure softens fast, they were −5.9 and −4.4.", "Polar modes are taken at their transverse frequencies.", "The cell's angles change too, so the axes' changes needn't add up to the volume's.", "The values leave out spin–orbit coupling.", "The remaining notes are on the crystal's structure and ground state.", "The gap of an oxide of Zn, Cd, In or tetravalent Sn in r²SCAN is often half the real one."], "structure": {"cell": {"a": 10.284, "b": 5.198, "c": 7.172, "beta": 111.28}, "sites": [["Zn", "8f", 0.1408, 0.4835, 0.2378], ["Te", "4a", 0, 0, 0], ["O", "4e", 0, 0.8287, 0.25], ["O", "8f", 0.0823, 0.3157, 0.4611], ["O", "8f", 0.178, 0.1466, 0.1374]], "relaxed_in": "r²SCAN", "starting_structure": "a calculated one from the Alexandria database"}, "values": {"highest_mode_slope_cm-1_per_GPa": 5.5, "highest_mode_gruneisen_parameter": 1.11, "least_gruneisen_parameter_of_modes_from_50_cm-1": -0.1, "modes": [{"frequency_cm-1": 89, "symmetry": "Ag", "allowed_in": "Raman", "gruneisen_parameter": 0.4, "slope_cm-1_per_GPa": 0.3, "kinetic_energy_and_motion": "Zn 91%"}, {"frequency_cm-1": 97, "symmetry": "Bu", "allowed_in": "infrared", "gruneisen_parameter": 1.7, "slope_cm-1_per_GPa": 1.1, "kinetic_energy_and_motion": "Zn 53%, Te 31%, O 16%"}, {"frequency_cm-1": 105, "symmetry": "Bg", "allowed_in": "Raman", "gruneisen_parameter": 2.1, "slope_cm-1_per_GPa": 1.5, "kinetic_energy_and_motion": "Zn 94%"}, {"frequency_cm-1": 121, "symmetry": "Bu", "allowed_in": "infrared", "gruneisen_parameter": 3.3, "slope_cm-1_per_GPa": 2.7, "kinetic_energy_and_motion": "Zn 66%, Te 25%"}, {"frequency_cm-1": 125, "symmetry": "Au", "allowed_in": "infrared", "gruneisen_parameter": -0.1, "slope_cm-1_per_GPa": -0.1, "kinetic_energy_and_motion": "Te 46%, Zn 32%, O 22%"}, {"frequency_cm-1": 134, "symmetry": "Au", "allowed_in": "infrared", "gruneisen_parameter": 1.9, "slope_cm-1_per_GPa": 1.8, "kinetic_energy_and_motion": "Zn 89%"}, {"frequency_cm-1": 138, "symmetry": "Ag", "allowed_in": "Raman", "gruneisen_parameter": 2.2, "slope_cm-1_per_GPa": 2.1, "kinetic_energy_and_motion": "Zn 87%"}, {"frequency_cm-1": 139, "symmetry": "Bg", "allowed_in": "Raman", "gruneisen_parameter": 0.4, "slope_cm-1_per_GPa": 0.4, "kinetic_energy_and_motion": "O 84%, Zn 16%"}, {"frequency_cm-1": 168, "symmetry": "Au", "allowed_in": "infrared", "gruneisen_parameter": 0.9, "slope_cm-1_per_GPa": 1.0, "kinetic_energy_and_motion": "Zn 52%, O 42%"}, {"frequency_cm-1": 183, "symmetry": "Bg", "allowed_in": "Raman", "gruneisen_parameter": 2.65, "slope_cm-1_per_GPa": 3.3, "kinetic_energy_and_motion": "Zn 97%"}, {"frequency_cm-1": 187, "symmetry": "Ag", "allowed_in": "Raman", "gruneisen_parameter": 1.72, "slope_cm-1_per_GPa": 2.1, "kinetic_energy_and_motion": "Zn 86%"}, {"frequency_cm-1": 190, "symmetry": "Bu", "allowed_in": "infrared", "gruneisen_parameter": 1.25, "slope_cm-1_per_GPa": 1.6, "kinetic_energy_and_motion": "Te 43%, Zn 38%, O 19%"}, {"frequency_cm-1": 230, "symmetry": "Bu", "allowed_in": "infrared", "gruneisen_parameter": -0.02, "slope_cm-1_per_GPa": 0.0, "kinetic_energy_and_motion": "O 48%, Te 32%, Zn 20%"}, {"frequency_cm-1": 232, "symmetry": "Au", "allowed_in": "infrared", "gruneisen_parameter": 0.71, "slope_cm-1_per_GPa": 1.1, "kinetic_energy_and_motion": "O 63%, Te 21%, Zn 15%"}, {"frequency_cm-1": 239, "symmetry": "Bg", "allowed_in": "Raman", "gruneisen_parameter": 1.45, "slope_cm-1_per_GPa": 2.3, "kinetic_energy_and_motion": "Zn 76%, O 24%"}, {"frequency_cm-1": 247, "symmetry": "Bu", "allowed_in": "infrared", "gruneisen_parameter": 0.78, "slope_cm-1_per_GPa": 1.3, "kinetic_energy_and_motion": "O 78%"}, {"frequency_cm-1": 259, "symmetry": "Au", "allowed_in": "infrared", "gruneisen_parameter": 1.49, "slope_cm-1_per_GPa": 2.6, "kinetic_energy_and_motion": "Zn 53%, Te 28%, O 19%"}, {"frequency_cm-1": 274, "symmetry": "Au", "allowed_in": "infrared", "gruneisen_parameter": 0.89, "slope_cm-1_per_GPa": 1.6, "kinetic_energy_and_motion": "Te 62%, O 38%"}, {"frequency_cm-1": 286, "symmetry": "Ag", "allowed_in": "Raman", "gruneisen_parameter": 0.96, "slope_cm-1_per_GPa": 1.8, "kinetic_energy_and_motion": "O 91%"}, {"frequency_cm-1": 286, "symmetry": "Bg", "allowed_in": "Raman", "gruneisen_parameter": 1.12, "slope_cm-1_per_GPa": 2.1, "kinetic_energy_and_motion": "O 95%"}, {"frequency_cm-1": 292, "symmetry": "Bu", "allowed_in": "infrared", "gruneisen_parameter": 0.66, "slope_cm-1_per_GPa": 1.3, "kinetic_energy_and_motion": "O 64%, Zn 24%"}, {"frequency_cm-1": 318, "symmetry": "Ag", "allowed_in": "Raman", "gruneisen_parameter": 0.94, "slope_cm-1_per_GPa": 2.0, "kinetic_energy_and_motion": "O 81%, Zn 19%"}, {"frequency_cm-1": 343, "symmetry": "Bg", "allowed_in": "Raman", "gruneisen_parameter": 0.8, "slope_cm-1_per_GPa": 1.8, "kinetic_energy_and_motion": "O 94%; stretches Zn–O"}, {"frequency_cm-1": 352, "symmetry": "Bu", "allowed_in": "infrared", "gruneisen_parameter": 1.27, "slope_cm-1_per_GPa": 3.0, "kinetic_energy_and_motion": "O 86%; stretches Zn–O"}, {"frequency_cm-1": 357, "symmetry": "Ag", "allowed_in": "Raman", "gruneisen_parameter": 1.28, "slope_cm-1_per_GPa": 3.1, "kinetic_energy_and_motion": "O 99%; stretches Zn–O"}, {"frequency_cm-1": 358, "symmetry": "Au", "allowed_in": "infrared", "gruneisen_parameter": 0.47, "slope_cm-1_per_GPa": 1.1, "kinetic_energy_and_motion": "O 58%, Te 31%"}, {"frequency_cm-1": 383, "symmetry": "Bu", "allowed_in": "infrared", "gruneisen_parameter": 1.0, "slope_cm-1_per_GPa": 2.5, "kinetic_energy_and_motion": "O 66%, Te 29%"}, {"frequency_cm-1": 430, "symmetry": "Bg", "allowed_in": "Raman", "gruneisen_parameter": 0.92, "slope_cm-1_per_GPa": 2.6, "kinetic_energy_and_motion": "O 98%; stretches Zn–O"}, {"frequency_cm-1": 435, "symmetry": "Au", "allowed_in": "infrared", "gruneisen_parameter": 0.89, "slope_cm-1_per_GPa": 2.6, "kinetic_energy_and_motion": "O 88%; stretches Zn–O"}, {"frequency_cm-1": 470, "symmetry": "Au", "allowed_in": "infrared", "gruneisen_parameter": 0.91, "slope_cm-1_per_GPa": 2.9, "kinetic_energy_and_motion": "O 74%, Te 26%; stretches Zn–O"}, {"frequency_cm-1": 503, "symmetry": "Ag", "allowed_in": "Raman", "gruneisen_parameter": 0.87, "slope_cm-1_per_GPa": 2.9, "kinetic_energy_and_motion": "O 99%; stretches Zn–O"}, {"frequency_cm-1": 515, "symmetry": "Bu", "allowed_in": "infrared", "gruneisen_parameter": 1.22, "slope_cm-1_per_GPa": 4.2, "kinetic_energy_and_motion": "O 86%; stretches Zn–O"}, {"frequency_cm-1": 524, "symmetry": "Ag", "allowed_in": "Raman", "gruneisen_parameter": 1.14, "slope_cm-1_per_GPa": 4.0, "kinetic_energy_and_motion": "O 95%; stretches Zn–O"}, {"frequency_cm-1": 542, "symmetry": "Au", "allowed_in": "infrared", "gruneisen_parameter": 1.14, "slope_cm-1_per_GPa": 4.2, "kinetic_energy_and_motion": "O 89%; stretches Zn–O"}, {"frequency_cm-1": 568, "symmetry": "Bg", "allowed_in": "Raman", "gruneisen_parameter": 1.0, "slope_cm-1_per_GPa": 3.8, "kinetic_energy_and_motion": "O 98%; stretches Zn–O"}, {"frequency_cm-1": 606, "symmetry": "Bg", "allowed_in": "Raman", "gruneisen_parameter": 1.29, "slope_cm-1_per_GPa": 5.2, "kinetic_energy_and_motion": "O 99%; stretches Te–O"}, {"frequency_cm-1": 606, "symmetry": "Bu", "allowed_in": "infrared", "gruneisen_parameter": 1.44, "slope_cm-1_per_GPa": 5.8, "kinetic_energy_and_motion": "O 95%; stretches Te–O"}, {"frequency_cm-1": 620, "symmetry": "Ag", "allowed_in": "Raman", "gruneisen_parameter": 1.35, "slope_cm-1_per_GPa": 5.6, "kinetic_energy_and_motion": "O 99%; stretches Te–O and Zn–O"}, {"frequency_cm-1": 630, "symmetry": "Bg", "allowed_in": "Raman", "gruneisen_parameter": 1.33, "slope_cm-1_per_GPa": 5.6, "kinetic_energy_and_motion": "O 100%; stretches Te–O"}, {"frequency_cm-1": 658, "symmetry": "Au", "allowed_in": "infrared", "gruneisen_parameter": 1.37, "slope_cm-1_per_GPa": 6.0, "kinetic_energy_and_motion": "O 90%; stretches Te–O"}, {"frequency_cm-1": 669, "symmetry": "Bu", "allowed_in": "infrared", "gruneisen_parameter": 1.4, "slope_cm-1_per_GPa": 6.3, "kinetic_energy_and_motion": "O 92%; stretches Te–O"}, {"frequency_cm-1": 709, "symmetry": "Bu", "allowed_in": "infrared", "gruneisen_parameter": 1.18, "slope_cm-1_per_GPa": 5.6, "kinetic_energy_and_motion": "O 93%; stretches Te–O and Zn–O"}, {"frequency_cm-1": 728, "symmetry": "Ag", "allowed_in": "Raman", "gruneisen_parameter": 1.04, "slope_cm-1_per_GPa": 5.0, "kinetic_energy_and_motion": "O 100%; stretches Te–O and Zn–O"}, {"frequency_cm-1": 735, "symmetry": "Au", "allowed_in": "infrared", "gruneisen_parameter": 1.12, "slope_cm-1_per_GPa": 5.5, "kinetic_energy_and_motion": "O 90%; stretches Te–O"}, {"frequency_cm-1": 743, "symmetry": "Bg", "allowed_in": "Raman", "gruneisen_parameter": 1.11, "slope_cm-1_per_GPa": 5.5, "kinetic_energy_and_motion": "O 99%; stretches Te–O"}], "bulk_modulus_GPa": 150, "percent_change_of_axes_for_1_percent_of_volume": {"a": 0.4, "b": 0.41, "c": 0.29}}, "ground_state": {"method": "r²SCAN", "program": "dft", "energy_above_hull_meV_per_atom": 20, "magnetic_order": "none"}, "notes_on_the_results": {"notes": ["A separate calculation of its harmonic spectrum, by frozen waves, found no imaginary mode at its own wavevectors."]}, "run_times": {"this_property": ["r²SCAN relaxation in a fixed cell, 7 runs (16 atoms, 245 k-points): from 9 s (1 step) to 21 s (5 steps) on 16 vCPUs (AMD EPYC), summing to 2.0 min.", "r²SCAN DFPT Γ-point phonons with their ground state, 3 runs (16 atoms, 100 k-points): 37 to 48 s each on 16 vCPUs (Intel Xeon), summing to 2.0 min.", "Together these used 65 vCPU-minutes."]}}